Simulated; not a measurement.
{"formula": "SrMo(PO4)2", "space_group": "P-1", "property": "Bader charges", "method": {"name": "r²SCAN+U (U = 2.7 eV on Mo), with Bader's analysis of the density", "program": "our DFT code", "known_error": "In our tests on over 100 crystals, our DFT code's and VASP's mean charges of an element differed by 0.01 e in the median, and by about 0.3 e at most, in perchlorates, where our DFT code's match a calculation with all the electrons."}, "notes": ["Sites are numbered by element in the order of the structure's list, and are given only where an element's atoms differ by 0.05 e or more.", "A Bader charge is not an oxidation state: in a salt it's usually smaller, and in an alloy it also counts how the atoms share the space.", "Our own script averages the atoms' charges, and gives any maximum of the density on a bond between two like atoms of a non-metal or metalloid to those atoms.", "The remaining notes are on the crystal's structure and ground state.", "The gap in r²SCAN+U may be too narrow, but a U on Mo or W can also open a gap in a crystal that is really a metal.", "r²SCAN+U can choose the wrong magnetic order, or give one to a crystal that really has none."], "caution": "The crystal's structure or ground state is in some doubt; see the notes after the results.", "structure": {"cell": {"a": 5.503, "b": 7.128, "c": 9.013, "alpha": 106.63, "beta": 97.98, "gamma": 100.36}, "sites": [["Sr", "2i", 0.2068, 0.2768, -0.0041], ["Mo", "2i", 0.1405, 0.8437, 0.5785], ["P", "2i", 0.1218, 0.5144, 0.7559], ["P", "2i", 0.3625, 0.0341, 0.2954], ["O", "2i", 0.086, 0.5705, 0.1716], ["O", "2i", 0.0703, 0.7215, 0.7404], ["O", "2i", 0.1074, 0.3724, 0.5866], ["O", "2i", 0.1609, 0.979, 0.3942], ["O", "2i", 0.2253, 0.0095, 0.1327], ["O", "2i", 0.3756, 0.5485, 0.859], ["O", "2i", 0.4229, 0.0863, 0.7103], ["O", "2i", 0.4736, 0.7549, 0.6018]], "relaxed_in": "r²SCAN+U (U = 2.7 eV on Mo)", "starting_structure": "a calculated one from the Alexandria database"}, "values": {"mean_charges_e": {"Sr": 1.71, "Mo": 2.4, "P": 3.86, "O": -1.48}, "charges_of_unlike_sites_e": {"O1": -1.56, "O2": -1.41, "O3": -1.41, "O4": -1.49, "O5": -1.56, "O6": -1.56, "O7": -1.43, "O8": -1.41}, "mean_basin_volumes_Å3": {"Sr": 17.8, "Mo": 11.5, "P": 2.8, "O": 15.9}}, "ground_state": {"method": "r²SCAN+U", "program": "our DFT code", "energy_above_hull_meV_per_atom": 98, "magnetic_order": "antiferromagnetic"}, "notes_on_the_results": {"notes": ["The remaining notes are on the crystal's structure and ground state.", "A U works against bonds between atoms of Mo or W, and favours moments in their place. In this crystal, atoms of Mo or W have moments, and their polyhedra share edges or faces. Not all such neighbours really bond. But if these do, their moments, their couplings and the gap may be false, and a form with shorter bonds may be more stable. An oxide may also seem much more stable than it is: of 36 with such moments, the U lowered the energy above the hull in 28, and by over 100 meV per atom in 11."]}, "run_times": {"this_property": ["Our DFT code, r²SCAN+U single point with Bader charges (24 atoms, 144 k-points, spin-polarised): 2.2 min on 16 vCPUs (AMD EPYC)."]}}